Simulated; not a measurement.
{"formula": "HfMnRh2", "space_group": "Fm-3m", "property": "orbital make-up of the electronic states", "method": {"name": "r²SCAN, with Löwdin's projections of the states", "program": "our DFT code", "known_error": "In our tests on 61 crystals, our DFT code and VASP agreed within 0.05 eV on a centre and 1 point on a share nine times in ten, but another choice of orbitals often changes a share by 10 to 60% of itself, and typically moves a centre by 0.1 eV, or by 0.3 for an early metal's d and 0.7 for a metal's p."}, "notes": ["Our DFT code projects the states on free atoms' orbitals, made orthogonal by Löwdin's method, and our own script averages over energy, so counts and shares are approximate.", "A shell's centre is the mean energy of the middle 80% of its filled states, over all its element's atoms, and its marks are the means around their 10% and 90% points. Its count includes its share of the bonds, so a formally empty shell has one too.", "Energies are from the Fermi level, and states are counted down to −12 eV, or −17 for Hf 5d. A shell may have gaps between its marks, so its centre is a mean and needn't be a level. Weight in a distant band can pull a mark far out, and the centre too.", "Densities of states are of both spins, and are converged to about 5%, except beside narrow peaks and in dips. Those at the Fermi level are averaged over about 0.1 eV, so beside a steep edge they take in its tail.", "The rest of the states lies in shells that aren't named, such as most elements' outer s, or in no orbital, as between the atoms. Most metals' empty p shells aren't projected on, so their neighbours' counts and shares take in part of that weight.", "These states are calculated without spin–orbit coupling, which would split Hf 5d.", "The remaining notes are on the crystal's structure and ground state.", "r²SCAN can give a metal moments that are too large, or that the real one lacks, and can choose the wrong order."], "values": {"filled_shells": {"Hf 5d": {"electrons_per_atom": 2.9, "centre_eV": -3.5, "lower_mark_eV": -5.3, "upper_mark_eV": -1.1}, "Mn 3d": {"electrons_per_atom": 5.4, "centre_eV": -3.41, "lower_mark_eV": -5.0, "upper_mark_eV": -1.7}, "Rh 4d": {"electrons_per_atom": 8.4, "centre_eV": -3.29, "lower_mark_eV": -5.0, "upper_mark_eV": -1.7}}, "states_at_the_fermi_level_per_eV_per_atom": 0.26, "mean_states_per_eV_per_atom_in_ranges_from_the_fermi_level": {"−1.5 to 0 eV": 0.36, "−0.3 to 0 eV": 0.18, "0 to 0.3 eV": 0.5, "0 to 1.5 eV": 0.82}, "shares_at_the_fermi_level_percent": {"Rh 4d": 39, "Hf 5d": 32, "Mn 3d": 9, "the rest": 21}, "states_at_the_fermi_level_per_eV_per_atom_of_its_element": {"Hf 5d": 0.33, "Mn 3d": 0.091, "Rh 4d": 0.2}}, "structure": {"cell": {"a": 6.301}, "sites": [["Hf", "4a", 0, 0, 0], ["Mn", "4b", 0.5, 0.5, 0.5], ["Rh", "8c", 0.25, 0.25, 0.25]], "relaxed_in": "r²SCAN", "starting_structure": "a calculated one from the Open Quantum Materials Database"}, "ground_state": {"method": "r²SCAN", "program": "our DFT code", "energy_above_hull_meV_per_atom": 0, "magnetic_order": "ferromagnetic"}, "notes_on_the_results": {"notes": ["Within 1.5 eV of the Fermi level the density of states, per eV and atom and averaged over about 0.1 eV, is highest (1.30) at the upper end of that range. Within 1.5 eV of the Fermi level it is lowest (0.14) at −0.40 eV.", "The remaining notes are on the crystal's structure and ground state.", "Spin–orbit coupling takes the ground state's density of states at the Fermi level from 0.26 to 0.19 per eV per atom."]}, "run_times": {"this_property": ["Our DFT code, r²SCAN single point with density of states (4 atoms, 10×10×10 k-mesh, 18×18×18 k-mesh for the density of states, spin-polarised): 33 s on 4 vCPUs (AMD EPYC)."]}}